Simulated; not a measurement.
{"formula": "ScVB4", "space_group": "P6/mmm", "property": "plasma frequency and Fermi velocity", "method": {"name": "r²SCAN", "program": "The DFT code and BoltzTraP2 26.3.1", "known_error": "In our tests on 28 metals, its plasma frequencies missed the measured ones by 13% in the median and were mostly too high, most of all in the magnets Fe and FeSn, at 1.7 and 2.6 times the measured."}, "notes": ["BoltzTraP2 interpolated the bands from 728 irreducible k-points. The sums over the Fermi surface are at 300 K, without spin–orbit coupling. The plasma frequency is Drude's, unscreened. All electrons are taken to have one mean free path λ, which isn't calculated. Correlations that make electrons heavier are left out."], "structure": {"cell": {"a": 3.03, "c": 6.617}, "sites": [["Sc", "1a", 0, 0, 0], ["V", "1b", 0, 0, 0.5], ["B", "4h", "1/3", "2/3", 0.2698]], "relaxed_in": "r²SCAN", "starting_structure": "a calculated one, made by putting other elements into a structure from the Materials Project or the Crystallography Open Database and relaxing it with the learned potential PET-OMat"}, "values": {"plasma_frequency_eV": 3.86, "rms_fermi_velocity_1e5_m_per_s": 4.83, "resistivity_times_mean_free_path_1e-16_ohm_m2": 17.1, "lowest_plasma_frequency_eV": 2.87, "highest_plasma_frequency_eV": 4.27, "resistivity_times_mean_free_path_along_best_axis_1e-16_ohm_m2": 13.8, "resistivity_times_mean_free_path_along_worst_axis_1e-16_ohm_m2": 32.6}, "ground_state": {"method": "r²SCAN", "program": "dft", "energy_above_hull_meV_per_atom": 0, "magnetic_order": "none"}, "notes_on_the_results": {"notes": ["The plasma frequency is 4.27 eV in the ab plane and 2.87 along c, with a root mean square of 3.86. On their own k-mesh, these sums have 0.21 states per eV and atom at the Fermi level.", "The resistivity times λ is 13.8 × 10⁻¹⁶ Ω m² in the ab plane and 32.6 along c, with a harmonic mean of 17.1."]}, "run_times": {"this_property": ["r²SCAN single point with band energies, 4 runs (6 atoms, 1,014 k-points): from 8 s (bands at 108 k-points) to 11 s (bands at 320 k-points) on 4 vCPUs (AMD EPYC), summing to 38 s.", "r²SCAN single point with band energies (6 atoms, 1,014 k-points, bands at 728 k-points): 7 s on 16 vCPUs (AMD EPYC).", "BoltzTraP2, band interpolation and Boltzmann transport, 3 runs (6 atoms, 3 bands): from 8 s (312 irreducible k-points) to 14 s (728 irreducible k-points) on 4 vCPUs (AMD EPYC), summing to 31 s.", "Together these used 6.5 vCPU-minutes."]}}